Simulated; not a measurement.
{"formula": "TeSe2", "space_group": "R-3m", "property": "point defect", "of": {"defect": "Al on Te's site"}, "method": {"name": "HSE06 supercell at one k-point, with the atoms held where r²SCAN+rVV10 left them after a search in PBEsol, and corrected for its size", "program": "VASP 6.6.1, with our DFT code for the band gap and the permittivities, and pydefect 0.10.1 for the correction", "known_error": "Only two deep acceptors' levels were checked, which were 0.06 and 0.13 eV deeper than measured."}, "notes": ["Charges from −1 to −3 were calculated, in a supercell of 48 atoms whose images lie 11.0 Å apart. There, at one mean-value k-point, away from Γ, VASP relaxed eight defect structures with PBEsol, and then, with r²SCAN+rVV10, the best at each charge that the defect held. A relaxation stops, often at its first step in the second functional, once it is predicted to gain under 4 meV more in the first or 8 meV in the second, and that gain is counted. One that runs out of steps may have up to 50 meV left. The size correction (after Kumagai and Oba) uses a static permittivity of 10 to 165 by axis, from our DFT code's perturbation theory with r²SCAN. That functional gives this crystal a direct gap of only 0.25 eV, so the permittivity is a rough one, from a coarse k-mesh that avoids the points of high symmetry.", "Only the nearest neighbours are listed, so longer bonds may be left out.", "A shallow level's depth isn't the hybrid's own, since the model takes its mass and permittivity from the study in r²SCAN.", "The remaining notes are on the crystal's structure and ground state.", "The ground state's two gaps alone don't show whether spin–orbit coupling has inverted the bands.", "With spin–orbit coupling a gap in r²SCAN+rVV10 is usually too narrow, unless the bands are inverted, so it needn't be nearer the real one than the gap without."], "caution": "Some of these results are doubtful; see the notes after them.", "structure": {"cell": {"a": 3.937, "c": 18.792}, "sites": [["Te", "3a", 0, 0, 0], ["Se", "6c", 0, 0, 0.2448]], "relaxed_in": "r²SCAN+rVV10", "starting_structure": "a calculated one from the Alexandria database"}, "values": {"host_band_gap_eV": 0.41, "stable_charges": [0, -1], "further_charges_may_be_stable": true, "transition_levels": [{"charges": "0/-1", "above_valence_band_eV": 0.0, "below_conduction_band_eV": 0.41, "kind": "shallow acceptor"}]}, "ground_state": {"method": "r²SCAN+rVV10", "program": "our DFT code", "energy_above_hull_meV_per_atom": 19, "magnetic_order": "none"}, "notes_on_the_results": {"notes": ["VASP then ran HSE06 on one of the defect's structures and on the perfect cell, with the atoms held. Those are the states that were stable in r²SCAN or might become so, and the hybrid hasn't tested any other charge. The valence-band top is the perfect cell's highest level, moved by r²SCAN's step from its k-point to the true top, and the gap of 0.4 eV is HSE06's by our DFT code. These values leave out spin–orbit coupling, which narrows the ground state's gap by 0.12 eV.", "As the Fermi level rises through the gap, the defect's charge goes from 0 to −1. (0/−1) is shallow: no supercell had that charge, and a hydrogen-like model with a calculated band mass of 0.67 free-electron masses binds it by under 0.01 eV. No positive state was found to be stable in the gap.", "Counting from the valence-band top, the study from r²SCAN+rVV10's energies, in the same gap, has (0/−1) shallow, under 0.01 eV from the valence-band top by a hydrogen-like model.", "At a charge of −1, it has 6 Se at 2.56 to 2.60 Å, where Te had 6 Se at 2.82 Å.", "No run was made at a charge of 0, so a deeper state there isn't ruled out. No run was made at a positive charge, since the search stops where PBEsol shows no level of the defect's own for more holes, so such a state isn't ruled out.", "The remaining notes are on the crystal's structure and ground state.", "The crystal lies 19 meV per atom above another structure of this formula, one from the Materials Project in space group C2, whose strongest bonds, judged by their lengths, form chains.", "In r²SCAN+rVV10, a gap as narrow as this crystal's is often half the real one, or less."]}, "run_times": {"this_property": ["Our DFT code, r²SCAN single point, 2 runs (3 atoms): 6 s (108 k-points) and 6 s (500 k-points) on 4 vCPUs (AMD EPYC).", "Our DFT code, r²SCAN single point with band energies, 5 runs (3 atoms, 256 k-points): from 5 s (bands at 15 k-points) to 9 s (bands at 156 k-points) on 4 vCPUs (AMD EPYC), summing to 31 s.", "Our DFT code, HSE06 single point with band energies, 2 runs (3 atoms, 196 k-points, bands at 3 k-points): 26 to 27 s each on 16 vCPUs (AMD EPYC).", "Our DFT code, r²SCAN DFPT permittivity and Born charges with their ground state (3 atoms, 108 k-points): 91 s on 4 vCPUs (AMD EPYC).", "Our DFT code, r²SCAN DFPT Γ-point phonons with their ground state (3 atoms, 108 k-points): 2.6 min on 4 vCPUs (AMD EPYC).", "pydefect, finite-size charge corrections, 11 runs: 2 to 4 s each on 4 vCPUs (AMD EPYC), summing to 37 s.", "Its runs, timed or not, include those on the perfect crystal, and the semilocal search for the defect's structures."]}}